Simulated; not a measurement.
{"formula": "RbGaSnF6", "space_group": "P3", "property": "relaxed structure and formation energy", "method": {"name": "r²SCAN", "program": "dft", "known_error": "On oxides and halides in our tests, it missed measured formation enthalpies by 0.07 eV per atom and volumes by 1% on average. Its competing phases and elements may have used any of our builds. Put on one zero, their energies agreed within 0.13 meV per atom in nine of ten, but about one magnetic run in fifty ended in another state."}, "notes": ["The values with spin–orbit coupling rest on a further run, with no atom moved. All the others leave it out.", "The hull is built from a list of measured and predicted phases of these elements, in the same method. Most of those were relaxed by a learned potential and then loosely by DFT, which in a few left the potential's cell as it was.", "A label such as F1 counts that element's sites, in the structure's order.", "The formation energy is relative to bcc Rb, α-Ga, grey Sn and F₂ molecules.", "Our list of phases has no other structure of this formula, so none was compared.", "The gap of a halide in r²SCAN is typically 25 to 35% too narrow, by our tests."], "values": {"formation_energy_eV_per_atom": -2.785, "energy_above_hull_meV_per_atom": 33, "cohesive_energy_eV_per_atom": 4.13, "band_gap_eV": 5.04, "gap_is_direct": false, "least_direct_gap_eV": 5.21, "density_g_per_cm3": 4.38, "volume_Å3_per_atom": 16.33, "magnetic_order": "none", "formation_energy_with_spin_orbit_eV_per_atom": -2.781, "band_gap_with_spin_orbit_eV": 5.0, "least_direct_gap_with_spin_orbit_eV": 5.17, "dimensions_of_bonding": 3, "is_polar": true, "nearest_neighbours_Å": {"Ga–F": 1.85, "Sn–F": 2.24, "Rb–F": 2.79}, "neighbours": {"Rb": "9 F (3 at 2.79, 3 at 2.90 and 3 at 3.14 Å) [3 more F at 3.53 Å]", "Ga": "6 F (3 at 1.85 and 3 at 1.95 Å) [GaF₆ octahedron, angles 84 to 95°]", "Sn": "6 F (3 at 2.24 and 3 at 2.67 Å) [3 more F at 3.10 Å]", "F1": "1 Ga at 1.95 Å, 1 Sn at 2.24 Å (Ga–F–Sn 104°) and 2 Rb at 2.90 and 3.14 Å", "F2": "1 Ga at 1.85 Å, 1 Sn at 2.67 Å and 1 Rb at 2.79 Å"}, "shortest_distances_of_other_pairs_Å": {"Ga–Sn": 3.3, "Rb–Ga": 3.9}, "lowest_mixture_of_other_formulas": [{"formula": "RbGaF4", "space_group": "Pmmn", "share_of_atoms": 0.667, "formation_energy_eV_per_atom": -3.024, "structure_is_by_analogy": true}, {"formula": "SnF2", "space_group": "Pbcn", "share_of_atoms": 0.333, "formation_energy_eV_per_atom": -2.406, "structure_is_from": "our own calculations"}], "energy_above_that_mixture_meV_per_atom": 33}, "structure": {"cell": {"a": 5.667, "c": 5.285}, "sites": [["Rb", "1a", 0, 0, 0], ["Ga", "1b", "1/3", "2/3", 0.4012], ["Sn", "1c", "2/3", "1/3", 0.483], ["F", "3d", 0.0031, 0.4784, 0.1981], ["F", "3d", 0.1351, 0.7878, 0.5843]], "relaxed_in": "r²SCAN", "before_relaxation": {"source": "a calculated one from the Alexandria database", "space_group": "P3", "cell": {"a": 5.799, "c": 5.537}, "sites": [["Rb", "1a", 0, 0, 0], ["Ga", "1b", "1/3", "2/3", 0.4282], ["Sn", "1c", "2/3", "1/3", 0.5015], ["F", "3d", 0.0121, 0.4562, 0.2305], ["F", "3d", 0.1059, 0.7468, 0.6127]]}}, "notes_on_the_results": {"notes": ["DFT reaches this structure both by itself and after a learned potential has taken the relaxation's first steps. No distortion of lower symmetry was looked for, except any that an order of spins or orbitals brings, so the crystal may be unstable against one.", "Through its 6 F, Ga shares edges with 3 Sn. Through its 6 F, Sn shares edges with 3 Ga. That count leaves out Rb.", "The SnF₂ in the mixture lies 4 meV per atom below a measured form, which is in space group C2/c (COD 1523455).", "No moments survive from a start with parallel spins.", "The band gap is indirect, from a point near k = (0.35, 0.31, 0.47) to A. The least direct gap lies at M. Here k is in the reciprocal axes of the conventional cell."]}, "run_times": {"relaxation_and_ground_state": ["The learned potential PET-MAD, first guess at the structure, which DFT may not use (9 atoms): 12 s on 4 vCPUs (AMD EPYC).", "r²SCAN single point, 4 runs (9 atoms): from 8 s (4×4×4 k-mesh) to 17 s (324 k-points) on 4 vCPUs (Intel Xeon), summing to 54 s.", "r²SCAN relaxation, 2 runs (9 atoms): 11 s (80 k-points, 4 steps) and 16 s (4×4×4 k-mesh, 8 steps) on 4 vCPUs (Intel Xeon).", "r²SCAN single point with band energies, 3 runs (9 atoms, 80 k-points): from 12 s (bands at 21 k-points) to 22 s (bands at 91 k-points) on 4 vCPUs (Intel Xeon), summing to 49 s.", "r²SCAN+SOC single point with band energies (9 atoms, 4×4×4 k-mesh, bands at 10 k-points): 10 s on 16 vCPUs (Intel Xeon).", "Together these used 12 vCPU-minutes."]}}